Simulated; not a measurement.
{"formula": "MgNbIr2", "space_group": "I4/mmm", "property": "plasma frequency and Fermi velocity", "method": {"name": "r²SCAN", "program": "The DFT code and BoltzTraP2 26.3.1", "known_error": "In our tests on 28 metals, its plasma frequencies missed the measured ones by 13% in the median and were mostly too high, most of all in the magnets Fe and FeSn, at 1.7 and 2.6 times the measured."}, "notes": ["BoltzTraP2 interpolated the bands from 301 irreducible k-points. The sums over the Fermi surface are at 300 K, without spin–orbit coupling. The plasma frequency is Drude's, unscreened. All electrons are taken to have one mean free path λ, which isn't calculated. Correlations that make electrons heavier are left out."], "caution": "Some of these results are doubtful; see the notes after them.", "values": {"plasma_frequency_eV": 4.81, "rms_fermi_velocity_1e5_m_per_s": 7.3, "resistivity_times_mean_free_path_1e-16_ohm_m2": 15.8, "lowest_plasma_frequency_eV": 1.7, "highest_plasma_frequency_eV": 7.98, "resistivity_times_mean_free_path_along_best_axis_1e-16_ohm_m2": 5.78, "resistivity_times_mean_free_path_along_worst_axis_1e-16_ohm_m2": 119}, "structure": {"cell": {"a": 4.21, "c": 6.973}, "sites": [["Mg", "2a", 0, 0, 0], ["Nb", "2b", 0, 0, 0.5], ["Ir", "4d", 0, 0.5, 0.25]], "relaxed_in": "r²SCAN", "starting_structure": "a calculated one from the Alexandria database"}, "ground_state": {"method": "r²SCAN", "program": "dft", "energy_above_hull_meV_per_atom": 0, "magnetic_order": "none", "kind_of_order_is_decided_in_this_method": false}, "notes_on_the_results": {"notes": ["The plasma frequency is 1.70 eV in the ab plane and 7.98 along c, with a root mean square of 4.81. On their own k-mesh, these sums have 0.26 states per eV and atom at the Fermi level.", "The resistivity times λ is 119 × 10⁻¹⁶ Ω m² in the ab plane and 5.78 along c, with a harmonic mean of 15.8.", "Its free electrons move almost only along one direction. Such a metal often opens a gap by a Peierls distortion, which needs a larger cell or less symmetry than the relaxation allows.", "The remaining notes are on the crystal's structure and ground state.", "The crystal's relaxation began in space group Fm-3m with 4 atoms in the primitive cell, and didn't keep that symmetry.", "A rougher run with a net moment of 1 μB held in the primitive cell lay 7.6 meV per atom lower, so a state with moments probably lies lower."]}, "run_times": {"this_property": ["r²SCAN single point with band energies, 3 runs (4 atoms, 800 k-points): from 9 s (bands at 301 k-points) to 17 s (bands at 320 k-points) on 4 vCPUs (Intel Xeon), summing to 37 s.", "BoltzTraP2, band interpolation and Boltzmann transport, 2 runs (4 atoms, 4 bands): 7 s (301 irreducible k-points) and 8 s (114 irreducible k-points) on 4 vCPUs (AMD EPYC).", "Together these used 3.5 vCPU-minutes."]}}